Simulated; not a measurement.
{"material": "amorphous Si₅₄Al₂₅B₁₄Ti₇ oxide", "nominal_atomic_percent": {"Al": 8.91, "B": 4.99, "O": 64.35, "Si": 19.25, "Ti": 2.5}, "how_its_cells_were_made": "The learned potential PET-MAD-S 1.6 cooled 6 melts of about 100 atoms (starting temperature 4200 to 4500 K) at 120 K/ps, with its pressure corrected to DFT's, to 45% of their starting temperature, and then to 300 K in a few ps. VASP, in r²SCAN+rVV10 without spin, then relaxed each glass's atoms and volume at 0 K. Springs kept the hot anions from pairing. So fast a quench leaves more disorder than a real glass has, and the composition may really crystallise or unmix.", "cell": "Number 1 of 6. One cell's values scatter about the glass's.", "atoms_in_the_cell": {"Al": 9, "B": 5, "O": 63, "Si": 19, "Ti": 2}, "structure": {"method": "A learned potential's quench, last relaxed in r²SCAN+rVV10 by our DFT code.", "cubic_cell_side_angstrom": 11.174, "positions_angstrom": {"Al": [[8.59, 4.23, 10.61], [0.05, 1.62, 6.44], [9.94, 5.85, 8.1], [7.19, 4.25, 8.38], [4.8, 4.82, 4.54], [7.96, 9.54, 5.43], [7.58, 2.41, 2.04], [5.54, 1.06, 8.34], [10.69, 0.11, 2.16]], "B": [[9.27, 4.68, 1.63], [6.5, 0.75, 4.79], [3.59, 4.86, 0.52], [10.31, 10.16, 6.8], [3.55, 7.28, 1.54]], "O": [[3.07, 1.27, 4.79], [8.23, 5.52, 2.06], [8.0, 9.55, 0.78], [7.17, 7.94, 5.71], [10.12, 2.5, 7.41], [2.45, 10.5, 6.42], [8.87, 9.88, 7.0], [1.21, 2.98, 3.22], [4.46, 8.44, 4.5], [5.15, 1.92, 10.0], [7.05, 8.74, 8.56], [10.47, 2.96, 5.0], [11.08, 7.46, 3.03], [10.87, 6.48, 9.39], [5.54, 1.29, 3.95], [8.85, 6.88, 7.16], [2.39, 7.78, 2.07], [7.64, 0.67, 2.12], [1.78, 5.51, 3.1], [4.38, 1.17, 7.03], [0.1, 9.26, 7.13], [10.35, 10.79, 0.54], [10.54, 0.09, 6.09], [1.22, 0.01, 2.45], [5.76, 10.82, 0.57], [3.8, 5.99, 5.26], [6.06, 2.8, 1.21], [9.66, 5.38, 0.26], [10.55, 5.02, 6.7], [2.32, 7.93, 6.19], [2.84, 10.95, 0.34], [4.71, 7.86, 1.88], [10.01, 8.13, 0.08], [5.56, 3.7, 5.55], [3.49, 1.44, 2.22], [8.73, 3.39, 0.96], [8.12, 3.91, 6.43], [10.14, 1.68, 2.71], [8.86, 4.65, 8.93], [3.67, 10.16, 2.78], [6.39, 5.72, 7.96], [10.3, 4.37, 2.56], [2.76, 4.0, 1.21], [7.12, 0.23, 8.33], [7.69, 3.44, 3.48], [9.11, 10.02, 9.58], [6.44, 2.74, 7.78], [9.39, 8.34, 4.89], [4.47, 4.33, 10.81], [3.57, 6.2, 0.7], [1.69, 1.75, 6.87], [6.3, 9.57, 2.78], [0.78, 9.27, 4.66], [4.77, 7.81, 6.99], [9.94, 10.0, 3.13], [7.29, 1.59, 5.53], [4.61, 10.8, 9.12], [6.0, 5.54, 3.54], [3.73, 3.58, 3.62], [6.91, 3.89, 10.14], [8.43, 5.79, 4.62], [6.76, 10.62, 4.98], [0.7, 6.38, 0.75]], "Si": [[7.51, 5.05, 3.42], [4.04, 1.84, 3.68], [10.67, 8.8, 3.84], [2.31, 4.03, 2.76], [4.79, 9.03, 3.02], [1.46, 9.28, 6.13], [10.62, 6.68, 10.96], [8.57, 7.02, 5.59], [2.71, 11.17, 1.95], [9.4, 9.65, 11.16], [3.82, 7.53, 5.69], [7.95, 10.08, 8.49], [2.95, 0.89, 6.37], [9.77, 3.67, 6.38], [6.96, 10.48, 1.59], [5.61, 3.2, 10.91], [6.78, 2.95, 6.18], [1.15, 6.76, 2.25], [10.75, 3.01, 3.32]], "Ti": [[6.42, 7.42, 7.49], [4.42, 0.21, 10.71]]}}, "density": {"method": "The volume that VASP's r²SCAN+rVV10 gave after the learned potential's quench.", "known_error": "It was 4% from the measured density (root mean square) in 45 oxide glasses and dense films.", "g_per_cm3": 2.3}, "thermal_conductivity": {"method": "Calculated by the harmonic theory of Allen and Feldman, in r²SCAN+rVV10 without spin, by our plane-wave PAW DFT code. That relaxed the cell's atoms again at its volume, to 0.003 eV/Å, and found its force constants by perturbation theory, at 500 eV and Γ. They were interpolated to 4×4×4 wavevectors, with the long-ranged forces of the Born charges. A mode's diffusivity sums its couplings to the others by the heat flux, and we gave that sum's delta function a Gaussian's standard deviation of 1.5 meV, which is four spacings of the lower half of the modes. The modes have Bose–Einstein statistics, and the structure is frozen at every temperature. Anharmonicity, the long free paths of sound waves, any electrons' heat and a film's interfaces are left out.", "known_error": "It usually reads low, and it failed its check on films. For about 55 bulk oxide glasses at room temperature, it gave a median 0.8 of the measured value, and 0.65 to 1.1 for eight in ten. About a quarter of those were measured as diffusivities, which we multiplied by our own heat capacities. For 19 oxide and nitride films the median was 0.8 too, but that range was 0.5 to 1.6, and it predicted the changes between one laboratory's films no better than assuming none. In–Zn and In–Ga–Zn oxides read 0.45 to 0.75, and no oxide of Hf or Zr could be checked. Other temperatures are nearly unchecked, and the cold values can be much lower still, as Si₃N₄'s was at 100 K.", "at_300_k_w_per_m_k": 0.847, "along_x_y_and_z_at_300_k_w_per_m_k": [0.854, 0.842, 0.844], "by_temperature_w_per_m_k": {"100 K": 0.408, "150 K": 0.575, "200 K": 0.694, "250 K": 0.781, "300 K": 0.847, "400 K": 0.936, "500 K": 0.992, "600 K": 1.03}}, "dielectric_response": {"method": "Perturbation theory in r²SCAN+rVV10 by our DFT code, on a shifted 2×2×2 mesh, with the ions' part from the harmonic modes at Γ. One soft mode can dominate that part in a cell.", "known_error": "These weren't themselves checked against measurements. In 356 oxide cells both constants were a median 2% above those of a method in VASP, whose static constant erred by about 25% against measured oxides. That one was 1.6 to 1.8 times too high for five of nine films with much La or Zr, and only 0.4 to 0.6 of the four highest measured constants, those of Nb₂O₅, SrTa₂O₆, LaLuO₃ and a bismuth borate.", "electronic_dielectric_constant": 2.3, "static_dielectric_constant": 4.82, "mean_born_charges_e": {"Al": 2.71, "B": 2.25, "O": -1.65, "Si": 3.24, "Ti": 3.42}}, "run_times": ["r²SCAN+rVV10 relaxation, perturbation theory with a field and Allen–Feldman sums in our DFT code (98 atoms): 389 s on 16 vCPUs (AMD EPYC)."]}